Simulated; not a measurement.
{"formula": "TbAl4", "space_group": "Imma", "property": "electric field gradients and quadrupole couplings", "method": {"name": "r²SCAN", "program": "our DFT code", "known_error": "In our tests on 74 crystals, 83 quadrupole couplings of various elements lay typically 10% from the measured ones, and within 25% four times in five, though small ones can be far off."}, "notes": ["The gradients are for atoms at rest. Vzz is the tensor's principal value of largest size. A coupling is the size of eQVzz/h, for the isotope's tabulated quadrupole moment Q (Stone, IAEA, INDC(NDS)-0833, 2021). A site's number counts its element's sites in the structure's order.", "In our tests on five metals of lanthanides with 4f in the core, each relaxed in both codes, our DFT code's and VASP's gradients at atoms other than the lanthanide and Pt differed by up to a quarter, and small ones and their asymmetries by more.", "Any hyperfine field from the 4f moments of Tb is left out.", "The remaining notes are on the crystal's structure and ground state.", "Tb is calculated as trivalent, with its 4f electrons held in the core, so their moment and levels are left out. Its PAW file is pslibrary's, regenerated with an added f projector that was set by agreement with VASP."], "caution": "Some of these results are doubtful; see the notes after them.", "structure": {"cell": {"a": 4.405, "b": 6.258, "c": 13.672}, "sites": [["Tb", "4e", 0, 0.25, 0.3875], ["Al", "4a", 0, 0, 0], ["Al", "4e", 0, 0.25, 0.6134], ["Al", "8h", 0, 0.0366, 0.8019]], "relaxed_in": "r²SCAN", "starting_structure": "a calculated one from the Materials Project"}, "values": {"sites": {"Tb": {"Vzz_1e21_V_per_m2": null}, "Al1": {"Vzz_1e21_V_per_m2": 1.89, "asymmetry": 0.8, "Vzz_axis": "at 55° to its shortest bond (to Al)", "isotope": "27Al", "quadrupole_coupling_size_MHz": 6.69, "highest_NQR_line_MHz": 1.83}, "Al2": {"Vzz_1e21_V_per_m2": 0.87, "asymmetry": 0.56, "Vzz_axis": "along a", "isotope": "27Al", "quadrupole_coupling_size_MHz": 3.08, "highest_NQR_line_MHz": 0.875}, "Al3": {"Vzz_1e21_V_per_m2": 0.52, "asymmetry": 0.15, "Vzz_axis": "towards a neighbouring Al", "isotope": "27Al", "quadrupole_coupling_size_MHz": 1.85, "highest_NQR_line_MHz": 0.552}}}, "ground_state": {"method": "r²SCAN", "program": "our DFT code", "energy_above_hull_meV_per_atom": 13, "magnetic_order_without_4f_moments": "none"}, "notes_on_the_results": {"notes": ["In 10²¹ V/m², Vzz comes out as −3.06 (asymmetry 0.21) at Tb. That isn't given as a value, since the 4f electrons are frozen as a round shell, which leaves out their own gradient.", "By Löwdin's projections, Al1's p orbital along the axis of Vzz holds 0.61 electrons, and the two across it 0.73 each on average; Al2's p orbital along the axis of Vzz holds 0.63 electrons, and the two across it 0.70 each on average; Al3's p orbital along the axis of Vzz holds 0.71 electrons, and the two across it 0.74 each on average. These counts move charge from anions to cations, so they compare only between sites with like neighbours, and to about 0.03 electron. In our tests an imbalance of under 0.2 electron followed the gradient poorly.", "Where the asymmetry is near 1, Vzz's sign and axis say little."]}, "run_times": {"this_property": ["Our DFT code, r²SCAN single point with electric field gradients, 2 runs (10 atoms): 6 s (1,080 k-points) and 12 s (2,560 k-points) on 16 vCPUs (AMD EPYC).", "Our DFT code, r²SCAN single point (10 atoms, 480 k-points): 22 s on 4 vCPUs (AMD EPYC).", "Together these used 6.3 vCPU-minutes."]}}